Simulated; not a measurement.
{"formula": "La2Mn3FeSi4", "space_group": "P-4m2", "property": "magnetocrystalline anisotropy and orbital moments", "method": {"name": "r²SCAN with spin–orbit coupling, in the projected form, by second variation, summed by tetrahedra", "program": "dft", "known_error": "On 20 ferromagnetic metals in our tests, given their measured structures and orders, it had the measured easy direction for 16 and the anisotropy constant within a factor of two for 10, but another order can reverse its sign. r²SCAN has no unique form for spins that can tilt. On 60 random magnets with small cells, in the DFT code but with smearing, older PAW data and coarser k-meshes, the spin–orbit part in its multicollinear form, which we trust less, differed from the projected form's by a median of 21%, and had the other sign for 6. In the projected form, second variation came within 10% of self-consistent runs for 56 of the 58 of those that had both."}, "notes": ["These values belong to the calculated collinear order, which may well not be the real one, and another order would have others.", "The anisotropy is for 0 K, and includes the dipolar energy. We haven't tested the orbital moments against measurements.", "The remaining notes are on the crystal's structure and ground state.", "r²SCAN puts the magnetic metals Cr, Fe and Co too low in energy beside many of their compounds, so one that has been made can seem unstable, most of all where that element is among its competing phases.", "r²SCAN can give a metal moments that are too large, or that the real one lacks, and can choose the wrong order."], "structure": {"cell": {"a": 4.162, "c": 10.356}, "sites": [["La", "2g", 0, 0.5, 0.2578], ["Mn", "1a", 0, 0, 0], ["Mn", "1b", 0.5, 0.5, 0], ["Mn", "1c", 0.5, 0.5, 0.5], ["Fe", "1d", 0, 0, 0.5], ["Si", "2g", 0, 0.5, 0.6191], ["Si", "2g", 0, 0.5, 0.8638]], "relaxed_in": "r²SCAN", "starting_structure": "a calculated one from the Materials Project"}, "values": {"anisotropy_constant_MJ_per_m3": 0.48, "anisotropy_energy_meV_per_magnetic_atom": 0.13, "easy_axis": "c", "direction_is_clear_of_the_k_point_error": true, "spin_magnetisation_T": 0.18, "orbital_moments_μB": {"spins along c": {"La": -0.007, "Mn1": 0.006, "Mn2": 0.009, "Mn3": 0.007, "Fe": 0.03}, "spins along a": {"La": -0.003, "Mn1": 0.007, "Mn2": 0.01, "Mn3": 0.013, "Fe": 0.029}}}, "ground_state": {"method": "r²SCAN", "program": "dft", "energy_above_hull_meV_per_atom": 12, "magnetic_order": "ferrimagnetic"}, "notes_on_the_results": {"notes": ["In the calculated order, spins are opposed in all of the Fe–Mn3 pairs at 2.94 Å and in all of the Mn1–Mn2 pairs at 2.94 Å. An element's sites are numbered as they come in the structure. The real crystal's pattern can be another.", "Spin–orbit coupling is added to the collinear state by second variation. In r²SCAN the spin moments within atomic spheres are La 0.05, Mn1 3.61, Mn2 −3.57, Mn3 3.40, Fe −1.11, Si1 −0.03 μB. The magnetic atoms are taken to be those of Mn1, Mn2, Mn3 and Fe.", "The easy axis is c. Spins at right angles to it, along a, cost 0.135 meV per magnetic atom more, so K = 0.48 MJ/m³, to within about 0.04 from the k-points and how they are summed.", "In meV per magnetic atom, the energy along a less that along c is made of +0.098 from spin–orbit coupling in second variation with smearing, +0.005 from removing the smearing and +0.032 from the dipolar fields between the atoms (without a sample's shape). Half the change in each element's spin–orbit energy is La +0.023, Mn +0.032, Fe +0.041, Si −0.002. That splits what two elements cause together equally between them, and would add up to the first part if second order were exact.", "Orbital moments are means over a site's atoms, projected on orthogonalised (Löwdin) atomic orbitals, in second variation, and positive where parallel to the atom's spin.", "The anisotropy field 2|K|/M would be 6.8 T and the hardness 4.35, but no field, magnetic hardness or energy product is given as a value where μ₀M is under 0.2 T.", "The dipolar part is summed over the spin density of the run without spin–orbit coupling. It leaves out each atom's field on itself, taking an atom to be all the points that lie nearest to it.", "In its projected form, r²SCAN sees the spin density only along the direction that is being tested, so a tilt of the spins away from that direction has no exchange field.", "The finest k-mesh has 2,592 points. The directions' energies are summed on it by tetrahedra, which have no smearing but converge more slowly with the k-mesh. The density, the spin and orbital moments and the elements' shares have a Gaussian smearing of 0.1 eV. The PAW data and the cutoff, of 561 eV, are the defaults of the DFT code."]}, "run_times": {"this_property": ["r²SCAN single point (10 atoms, 324 k-points, spin-polarised): 84 s on 4 vCPUs (Intel Xeon).", "NumPy and SciPy, dipolar sum over the spin density: 13 s on 4 vCPUs (Intel Xeon).", "r²SCAN single point with force-theorem magnetic anisotropy, continued from the converged state (10 atoms, 324 k-points, 2,592-point k-mesh for the non-self-consistent bands, spin-polarised): 11 min on 4 vCPUs (Intel Xeon).", "Together these used 50 vCPU-minutes."]}}